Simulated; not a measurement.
{"formula": "YMg5In6", "space_group": "Immm", "property": "optical response and colour of a metal", "method": {"name": "r²SCAN", "program": "dft", "known_error": "In our tests on 21 metals, its reflectance near 633 nm missed the measured one by 4 percentage points in the median, but by 19 to 28 in copper, TiN and AuAl₂, and in an earlier test by 38 in VN."}, "notes": ["The spectrum is that of independent particles, without local fields or spin–orbit coupling. The free electrons' damping isn't calculated, but taken as 0.1 eV. The transitions between bands are smeared by 0.1 eV, and their lifetimes, which would smooth peaks and dips, are left out.", "A reflectance is a flat surface's at normal incidence, and the colour is that of its mirror reflection in daylight. They and ε are means over polarisations. The film is free-standing and has that mean ε, and the sunlight is AM1.5G. The sphere is far smaller than the wavelength, and a value for a range is a mean over photon energy. The dip is the lowest clear local minimum from 390 to 750 nm, and its place is only rough.", "The lowest plasmon is taken as the first energy at which ε₁ rises through zero with an ε₂ under 2, or under 5 if that zero is sharp. The strongest peak of energy loss can lie far higher. Over 8 eV ε₁ often grazes zero, so the plasmon can be many eV wide, and another zero could have counted. Its energy hasn't been tested against measurement."], "values": {"unscreened_plasma_energy_of_free_electrons_eV": 6.04, "least_unscreened_plasma_energy_over_polarisations_eV": 5.74, "polarisation_of_plasmon_and_onset": "none, as they are those of the mean ε", "lowest_plasmon_eV": 11.78, "interband_onset_eV": null, "reflectance_percent": {"450 nm": 73, "550 nm": 71, "633 nm": 71, "650 nm": 72}, "permittivity_at_633_nm": {"ε1": -17, "ε2": 21}, "dip_in_reflectance": {"wavelength_nm": 600, "reflectance_percent": 70}, "interband_ε2": {"0.5 eV": 109, "0.75 eV": 69, "1 eV": 52, "1.25 eV": 44, "1.5 eV": 30, "2 eV": 21, "3 eV": 12, "5 eV": 2.6}, "plasmonic_quality_−ε1/ε2_at_633_nm": 0.79, "colour_CIELAB": {"L*": 88, "a*": 0, "b*": -1, "C*": 1}, "sunlight_absorbed_by_an_opaque_piece_percent": 23, "daylight_through_a_10_nm_film_percent": 17, "width_of_hyperbolic_range_eV": 0.0, "absorption_of_a_small_sphere_in_water_um2_per_um3": {"400 to 700 nm": 11, "700 to 1350 nm": 2.6}, "mean_interband_ε2_from_800_to_2500_nm": 57}, "structure": {"cell": {"a": 4.573, "b": 8.754, "c": 13.934}, "sites": [["Y", "2a", 0, 0, 0], ["Mg", "2d", 0.5, 0, 0.5], ["Mg", "4i", 0, 0, 0.332], ["Mg", "4j", 0.5, 0, 0.1727], ["In", "4h", 0, 0.2451, 0.5], ["In", "8l", 0, 0.2505, 0.1696]], "relaxed_in": "r²SCAN", "starting_structure": "a calculated one from the Alexandria database"}, "ground_state": {"method": "r²SCAN", "program": "dft", "energy_above_hull_meV_per_atom": 29, "magnetic_order": "none"}, "notes_on_the_results": {"notes": ["The free electrons' plasma energy is 6.04 eV (6.3 along a, 5.7 along b and 6.1 along c). With the transitions between bands, the lowest plasmon lies at 11.78 eV, where the mean ε₁ rises through zero and ε₂, with the free electrons' part, is 0.14.", "The mean ε₂ of the transitions between bands is already over 1 at 0.3 eV, the lowest energy that is looked at, so no onset is given. A clear window, in which it stays under 1 just above the plasmon, is looked for only where the plasmon lies under 5 eV.", "At 633 nm, by axis, ε is −20 + 23i along a, −8.1 + 19i along b and −23 + 21i along c. Depending on the polarisation, it reflects 74% along a, 62% along b and 78% along c, a contrast of 15 points by the unrounded values.", "The absorption of a small sphere of it in water has no strong, clear peak between 0.5 and 5 eV, but rises to 110 μm² per μm³ by 5 eV. The sphere's plasmon needs ε₁ near −3.5 and a small ε₂."]}, "run_times": {"this_property": ["r²SCAN single point with independent-particle optics (12 atoms, 288 k-points, 144-point k-mesh for the optics, 156 bands, k·p interpolation between the k-points): 2.9 min on 4 vCPUs (AMD EPYC)."]}}